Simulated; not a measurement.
{"formula": "CaGeTe2", "space_group": "Pm", "property": "orbital make-up of the electronic states", "method": {"name": "r²SCAN+rVV10, with Löwdin's projections of the states", "program": "our DFT code", "known_error": "In our tests on 61 crystals, our DFT code and VASP agreed within 0.05 eV on a centre and 1 point on a share nine times in ten, but another choice of orbitals often changes a share by 10 to 60% of itself, and typically moves a centre by 0.1 eV, or by 0.3 for an early metal's d and 0.7 for a metal's p."}, "notes": ["Our DFT code projects the states on free atoms' orbitals, made orthogonal by Löwdin's method, and our own script averages over energy, so counts and shares are approximate.", "A shell's centre is the mean energy of the middle 80% of its filled states, over all its element's atoms, and its marks are the means around their 10% and 90% points. Its count includes its share of the bonds, so a formally empty shell has one too.", "Energies are from the valence-band top, and states are counted down to −17 eV. A shell may have gaps between its marks, so its centre is a mean and needn't be a level. Weight in a distant band can pull a mark far out, and the centre too.", "The shares of the highest filled and the lowest empty state are means over any states that are degenerate with them. Those within 0.3 eV can differ, since a flatter band nearby can outweigh that state.", "The rest of the states lies in shells that aren't named, such as most elements' outer s, or in no orbital, as between the atoms. Most metals' empty p shells aren't projected on, so their neighbours' counts and shares take in part of that weight.", "The empty d shell of Ca is projected on for the shares, and not for the counts.", "The d shell of Ca is wide enough to take in part of the neighbours' states, so its weight in the filled states can be too high.", "These states are calculated without spin–orbit coupling, which would split Te 5p.", "The remaining notes are on the crystal's structure and ground state.", "Without spin–orbit coupling, a narrow gap in r²SCAN+rVV10 of a compound of Sb, Te, Hg or Tl can be too wide as well as too narrow."], "values": {"filled_shells": {"Ge 4s": {"electrons_per_atom": 1.9, "centre_eV": -7.13, "lower_mark_eV": -11.0, "upper_mark_eV": -1.2}, "Ge 4p": {"electrons_per_atom": 2.2, "centre_eV": null, "lower_mark_eV": null, "upper_mark_eV": -0.9}, "Te 5s": {"electrons_per_atom": 1.8, "centre_eV": -10.89, "lower_mark_eV": -11.7, "upper_mark_eV": -8.1}, "Te 5p": {"electrons_per_atom": 4.8, "centre_eV": -2.28, "lower_mark_eV": -4.4, "upper_mark_eV": -0.9}}, "shares_within_0.3_eV_of_the_valence_band_top_percent": {"Te 5p": 60, "Ge 4s": 22, "Ge 4p": 9, "Ca 3d": 6, "Te 5s": 1, "the rest": 2}, "shares_within_0.3_eV_of_the_conduction_band_bottom_percent": {"Ge 4p": 72, "Te 5s": 10, "Te 5p": 8, "Ca 3d": 3, "Ge 4s": 2, "the rest": 4}, "shares_of_the_highest_filled_state_percent": {"Te 5p": 68, "Ge 4s": 24, "Ge 4p": 3, "Ca 3d": 1, "Te 5s": 1, "the rest": 3}, "shares_of_the_lowest_empty_state_percent": {"Ge 4p": 80, "Te 5s": 13, "Te 5p": 2, "Ca 3d": 1, "the rest": 4}}, "structure": {"cell": {"a": 4.486, "b": 4.326, "c": 6.294, "beta": 92.11}, "sites": [["Ca", "1a", 0, 0, 0], ["Ge", "1b", 0.4257, 0.5, 0.5452], ["Te", "1a", 0.0147, 0, 0.5034], ["Te", "1b", 0.4964, 0.5, 0.988]], "relaxed_in": "r²SCAN+rVV10", "starting_structure": "a calculated one from the Alexandria database"}, "ground_state": {"method": "r²SCAN+rVV10", "program": "our DFT code", "energy_above_hull_meV_per_atom": 47, "magnetic_order": "none"}, "notes_on_the_results": {"notes": ["Part of Ge 4p lies far down, among the s bands, which pull its lower mark down to −9.4 eV, and can pull its centre too, which comes out at −3.21 eV, so neither is given as a value."]}, "run_times": {"this_property": ["Our DFT code, r²SCAN+rVV10 single point with density of states, 2 runs (4 atoms, 144 k-points, 1,521-point k-mesh for the density of states): 17 to 32 s each on 16 vCPUs (AMD EPYC).", "Of these, the runs added for the analysis of the shells (methods run: r²SCAN+rVV10) used 4.5 vCPU-minutes.", "Of these, the runs added for the analysis of the band edges (methods run: r²SCAN+rVV10) used 8.5 vCPU-minutes.", "A calculation may also rest on runs that weren't added for it."]}}